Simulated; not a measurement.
{"material": "HfO2 with La on 9.38% of the cation sites and V on 9.38% of the cation sites, stress-free", "series": ["Fluorite oxides with 3 La on cation sites and 3 V on cation sites, in a cell of 32 formula units, stress-free: the host changes", "HfO2 with 3 X on cation sites and 3 V on cation sites, in a cell of 32 formula units, stress-free: the element X changes", "HfO2 with n La on cation sites and n V on cation sites, in a cell of 32 formula units, stress-free: the number n changes"], "method": "Plane-wave PAW DFT in our DFT code, with static nuclei, in a neutral periodic cell of 32 formula units, Hf26La3V3O64. Structures were searched with the learned potential PET-MAD, which also proposed the steps, and relaxed on r²SCAN+rVV10's forces at the k-point (¼, ¼, ¼). Values in r²SCAN, PBEsol and LDA are each relaxed again in that functional, on its own lattice, and HSE06's are single points on the r²SCAN+rVV10 structures. Energies, gaps and charges are taken on four k-points that include Γ, after a search for lower electronic states, which also tries spin in the main method, and in the others if the gap is narrow. A gap is between the last filled and the first empty level there, a defect's included. The smooth cutoff is centred at 570 eV, or 510 eV in HSE06. The cell's edges are free and its angles held. The polar phase's long axis is a, its polar and spacer layers alternate along b, and its polar axis is c. Space groups are those of the pure oxides. The starting state was tested for a plateau by relaxing its atoms further, towards 0.001 eV/Å, and then its cell if they moved, and any fall of over 0.5 meV per formula unit was kept. The reversed states and any minimum on a route weren't tested so. The cations are in one fixed quasi-random arrangement. Coordinations are Hoppe's effective ones, with their weighted bond lengths. The dopants' and vacancies' sites aren't searched again in the reversed state, so it can differ in energy. Uniform reversal is a climbing elastic band on which the rows of anions along c are held in step, as is the ions' net shift along a and b. The atoms are otherwise free. A barrier is its top over the starting state. That top wasn't tested for a second unstable direction, so a lower way may lie beside it. The polarisation is half the charge that a reversal moves along c, by Berry phases. Those phases, and the images' and the reversed state's energies, are at (¼, ¼, ¼). The steepest slope is the field along c at which the band's own path would run downhill throughout. Nothing is relaxed in a field, so it only estimates the intrinsic coercive field. Real films switch by nuclei and moving walls, at lower fields. The free path holds no atoms, and its barrier depends on the cell's size. It was searched with PET-MAD, on which its way between the saddles rests. The other methods have only the saddle that is highest in the main one.", "known_errors": ["The checks against measurements give mean differences, for r²SCAN+rVV10 unless another method is named. Our marks were set beforehand. A value's is in brackets, and changes between compositions or stresses have to be within 50% of their size, with 80% going the right way.", "The polarisation by the tetragonal route, against spontaneous ones inferred from Y-doped HfO2 films: 12% off on 3 values (mark 20%). This met our marks.", "That polarisation, against √3 times the remanent one of (111) HfO2 films with Ce, Y or Zr: 2.1 times as large on 5 values (mark 20%); the changes are 46% off; 2 of 2 go the right way. This missed our marks. A remanent value counts only the part of a film that is polar and switches.", "The steepest slope of a uniform reversal's energy against its polarisation, on the route where it's least, against the coercive fields along c of (111) HfO2 films with Ce, Y or Zr: 7.7 times as large on 5 values (mark 50%). This missed our marks. Films switch by nuclei and moving walls.", "Barriers have no measured values. Other dopants weren't checked, nor the effects of vacancies or strain.", "VASP's r²SCAN+rVV10 differs by 4% on 22 barriers (of 74 meV per formula unit on average).", "In undoped crystals, on 24 barriers (of 106 meV per formula unit on average), the differences from the RPA are 5% for r²SCAN+rVV10, 7% for r²SCAN, 5% for PBEsol, 9% for LDA and 12% for HSE06.", "The free path is searched twice, the second time harder, and the lower sound one is kept. ", "Our DFT code warns that the Berry phases' mesh is coarse, but 2×2×4 k-points changed 15 polarisations by 0.3% at most.", "Another quasi-random arrangement of the dopants changed 48 uniform barriers by 11% on average, and 37 meV per formula unit at most."], "doubts": ["Some of these results are doubtful; see the notes after them."], "starting_state": {"r²SCAN+rVV10": {"a_b_c_A": [5.368, 5.046, 5.1], "volume_per_cation_site_A3": 34.53, "by_element": {"La": {"coordination": 6.8, "bond_A": 2.385, "bader_charge_e": 2.15}, "Hf": {"coordination": 6.2, "bond_A": 2.116, "bader_charge_e": 2.73}, "V": {"coordination": 4.5, "bond_A": 1.807, "bader_charge_e": 2.34}, "O": {"coordination": 2.9, "bond_A": 2.074, "bader_charge_e": -1.32}}, "mean_anion_shifts_from_fluorite_A": {"tetragonal_along_a": 0.394, "polar_along_c": 0.18, "antipolar_along_c": 0.256}}, "gap_eV": {"r²SCAN+rVV10": 2.28, "HSE06": 3.45}}, "uniform_reversal": {"by the tetragonal structure": {"motion": "The threefold oxygens go back through their fluorite sites, and the same layers end polar.", "barrier_meV_per_formula_unit": null, "polarisation_uC_per_cm2": {"r²SCAN+rVV10": 34.3, "PBEsol": 35.4, "LDA": 41.7}, "reversed_state's_energy_meV_per_formula_unit": {"r²SCAN+rVV10": 21.5, "PBEsol": 18.8, "LDA": 19.0}, "no_field": "The r²SCAN+rVV10 band left this route.", "r²SCAN+rVV10": {"band": "It began as a straight one by the undistorted tetragonal structure, since a band by way of the relaxed tetragonal minimum was higher.", "anions'_mean_travel_against_the_cations_A": 0.39, "effective_charge_of_an_anion_over_that_travel_e": -1.9, "images": {"charge_switched_uC_per_cm2": [0.0, 4.7, 8.1, 12.5, 16.0, 20.7, 28.3, 31.6, 33.1, 38.5, 40.1, 33.5, 30.5, 30.4, 29.5, 29.4, 17.4, 8.6, 6.7, 18.6, 34.7, 37.4, 42.0, 51.4, 58.9, 64.6, 68.7], "energy_meV_per_formula_unit": [0.0, 4.3, 15.1, 30.2, 41.5, 49.1, 52.6, 53.0, 53.1, 44.4, 38.8, 45.4, 57.9, 56.3, 55.1, 55.1, 47.9, 37.3, 32.0, 40.2, 45.3, 45.4, 44.9, 41.5, 35.4, 25.5, 21.5], "largest_force_left_eV_per_A": 0.07}}, "top": {"r²SCAN+rVV10": {"a_b_c_A": [5.237, 5.13, 5.074], "volume_per_cation_site_A3": 34.08, "by_element": {"La": {"coordination": 7.3, "bond_A": 2.394, "bader_charge_e": 2.15}, "Hf": {"coordination": 6.4, "bond_A": 2.13, "bader_charge_e": 2.73}, "V": {"coordination": 4.1, "bond_A": 1.784, "bader_charge_e": 2.33}, "O": {"coordination": 2.9, "bond_A": 2.083, "bader_charge_e": -1.32}}, "mean_anion_shifts_from_fluorite_A": {"tetragonal_along_a": 0.27, "polar_along_c": 0.009, "antipolar_along_c": -0.084}}, "gap_eV": {"r²SCAN+rVV10": 2.28, "HSE06": 3.43}}}, "with the layers changing roles": {"motion": "The spacer layers turn polar as the polar ones turn into spacers. Halfway is the Pbcn structure, or the tetragonal one where the antipolar shift vanishes.", "barrier_meV_per_formula_unit": {"r²SCAN+rVV10": 42.5, "PBEsol": 44.0}, "HSE06_along_the_band": {"about": "The r²SCAN+rVV10 top is image 8, where the start is 0. HSE06 was run on each inner image whose r²SCAN+rVV10 energy over the start is positive and exceeds 80% of HSE06's at that top, and its highest counts as its top. Its own path wasn't relaxed.", "energy_by_image_meV_per_formula_unit": {"2": 5.1, "3": 6.3, "4": 3.7, "5": 6.8, "6": 4.2, "7": 4.8, "8": 22.1, "9": 26.4, "10": 27.6, "11": 28.1, "the band's end": 28.6}}, "polarisation_uC_per_cm2": {"r²SCAN+rVV10": 40.5, "PBEsol": 42.3, "LDA": 48.1}, "steepest_slope_as_a_field_there_and_back_MV_per_cm": {"PBEsol": [8.6, 6.3]}, "reversed_state's_energy_meV_per_formula_unit": {"r²SCAN+rVV10": 11.6, "PBEsol": 12.7, "LDA": 5.7}, "no_field": "In r²SCAN+rVV10 and LDA the band takes another way, or is too irregular for one.", "antipolar_shift_near_halfway_A": {"r²SCAN+rVV10": 0.33, "PBEsol": 0.33, "LDA": 0.11}, "r²SCAN+rVV10": {"anions'_mean_travel_against_the_cations_A": 0.449, "effective_charge_of_an_anion_over_that_travel_e": -1.94, "images": {"charge_switched_uC_per_cm2": [0.0, 7.7, 15.6, 22.7, 28.4, 26.3, 32.6, 39.1, 44.4, 53.2, 62.1, 72.5, 80.9], "energy_meV_per_formula_unit": [0.0, 8.1, 21.9, 31.5, 35.5, 32.9, 35.9, 38.5, 42.3, 39.0, 30.6, 19.5, 11.6], "largest_force_left_eV_per_A": 0.06}}, "top": {"r²SCAN+rVV10": {"a_b_c_A": [5.516, 5.025, 5.141], "volume_per_cation_site_A3": 35.63, "by_element": {"La": {"coordination": 6.3, "bond_A": 2.369, "bader_charge_e": 2.16}, "Hf": {"coordination": 5.7, "bond_A": 2.085, "bader_charge_e": 2.73}, "V": {"coordination": 4.5, "bond_A": 1.811, "bader_charge_e": 2.36}, "O": {"coordination": 2.6, "bond_A": 2.048, "bader_charge_e": -1.32}}, "mean_anion_shifts_from_fluorite_A": {"tetragonal_along_a": 0.474, "polar_along_c": -0.076, "antipolar_along_c": 0.279}}, "gap_eV": {"r²SCAN+rVV10": 2.5, "HSE06": 3.64}}}, "across the cation planes": {"motion": "The threefold oxygens go on through a plane of cations, by the Pbcm structure. That moves charge the opposite way to the other two routes.", "barrier_meV_per_formula_unit": {"r²SCAN+rVV10": 124.5, "PBEsol": 123.2, "LDA": 115.7, "HSE06": 165.3}, "polarisation_uC_per_cm2": {"r²SCAN+rVV10": 83.0, "PBEsol": 83.1, "LDA": 80.1}, "steepest_slope_as_a_field_there_and_back_MV_per_cm": {"r²SCAN+rVV10": [22.7, 14.9], "PBEsol": [22.9, 14.3], "LDA": [23.8, 14.7]}, "reversed_state's_energy_meV_per_formula_unit": {"r²SCAN+rVV10": 19.9, "PBEsol": 18.8, "LDA": 19.0}, "r²SCAN+rVV10": {"anions'_mean_travel_against_the_cations_A": 0.871, "effective_charge_of_an_anion_over_that_travel_e": -2.06, "images": {"charge_switched_uC_per_cm2": [0.0, 7.2, 16.0, 25.9, 37.4, 49.4, 64.7, 83.1, 99.7, 116.7, 131.7, 143.0, 151.7, 161.5, 166.1], "energy_meV_per_formula_unit": [0.0, 5.4, 17.1, 51.4, 85.1, 102.3, 116.2, 124.2, 118.8, 97.6, 77.6, 65.8, 56.3, 32.4, 19.9], "largest_force_left_eV_per_A": 0.07}}, "top": {"r²SCAN+rVV10": {"a_b_c_A": [5.255, 4.994, 5.067], "volume_per_cation_site_A3": 33.24, "by_element": {"La": {"coordination": 6.8, "bond_A": 2.394, "bader_charge_e": 2.13}, "Hf": {"coordination": 6.3, "bond_A": 2.124, "bader_charge_e": 2.71}, "V": {"coordination": 4.8, "bond_A": 1.842, "bader_charge_e": 2.33}, "O": {"coordination": 2.9, "bond_A": 2.079, "bader_charge_e": -1.31}}, "mean_anion_shifts_from_fluorite_A": {"tetragonal_along_a": 0.361, "polar_along_c": 0.613, "antipolar_along_c": 0.617}}, "gap_eV": {"r²SCAN+rVV10": 1.96, "HSE06": 3.13}}}}, "easiest_uniform_route": {"r²SCAN+rVV10": "with the layers changing roles", "PBEsol": "with the layers changing roles"}, "lowest_free_path_found": {"search": "PET-MAD relaxed 14 paths, towards 3 reversed states. The one that was kept, by its r²SCAN+rVV10 top, began as the route by the tetragonal structure, taken as a moving front. It has 6 high summits in PET-MAD, of which r²SCAN+rVV10 refined 1.", "barrier_meV_per_formula_unit": {"r²SCAN+rVV10": 26.0, "PBEsol": 24.7, "LDA": 26.9, "HSE06": 23.5}, "PET-MAD": {"deepest_well_on_the_way_under_both_polar_states_meV_per_formula_unit": 29}, "r²SCAN+rVV10": {"barrier_eV_per_cell": 0.83, "barrier_over_the_lowest_uniform_one": 0.61, "rows_of_oxygen_at_the_top": {"under a fifth of the way": 0, "on their way": 3, "over four fifths of the way": 5}}, "top": {"r²SCAN+rVV10": {"a_b_c_A": [5.365, 5.067, 5.107], "volume_per_cation_site_A3": 34.71, "by_element": {"La": {"coordination": 6.9, "bond_A": 2.39, "bader_charge_e": 2.16}, "Hf": {"coordination": 6.1, "bond_A": 2.107, "bader_charge_e": 2.72}, "V": {"coordination": 4.6, "bond_A": 1.817, "bader_charge_e": 2.36}, "O": {"coordination": 2.8, "bond_A": 2.07, "bader_charge_e": -1.32}}, "mean_anion_shifts_from_fluorite_A": {"tetragonal_along_a": 0.405, "polar_along_c": -0.131, "antipolar_along_c": -0.221}}, "gap_eV": {"r²SCAN+rVV10": 2.15, "HSE06": 3.35}}}, "changes": {"from": "HfO2, stress-free", "the barrier to uniform reversal with the layers changing roles, in meV per formula unit": {"methods_agree_on_the_sign": "yes among these, but the polar phase isn't kept in r²SCAN, and there is no value in LDA"}, "the barrier to uniform reversal across the cation planes, in meV per formula unit": {"r²SCAN+rVV10": -43.2, "PBEsol": -47.3, "LDA": -50.5, "HSE06": -34.8, "methods_agree_on_the_sign": "yes among these, but the polar phase isn't kept in r²SCAN"}, "the barrier on the lowest free path found, in meV per formula unit": {"r²SCAN+rVV10": -34.9, "PBEsol": -35.3, "LDA": -32.8, "methods_agree_on_the_sign": "yes among these, but the polar phase isn't kept in r²SCAN", "note": "The two paths lead to different reversed states, by different routes, which the methods can rank differently."}, "the polarisation that reverses by the tetragonal structure, in μC/cm²": {"r²SCAN+rVV10": -19.6, "PBEsol": -19.0, "LDA": -15.2, "methods_agree_on_the_sign": "yes among these, but the polar phase isn't kept in r²SCAN"}, "the polarisation that reverses across the cation planes, in μC/cm²": {"r²SCAN+rVV10": 14.8, "PBEsol": 15.4, "LDA": 12.7, "methods_agree_on_the_sign": "yes among these, but the polar phase isn't kept in r²SCAN"}}, "r²SCAN+rVV10_structure_at_the_top_with_the_layers_changing_roles": {"cell_A": [[11.033, 0.0, 0.0], [0.0, 10.05, 0.0], [0.0, 0.0, 10.282]], "fractional_positions": {"La": "0.0049 0.0122 0.0236; 0.4909 0.2392 0.2614; 0.5057 0.5030 0.5159", "Hf": "0.0145 0.9946 0.5187; 0.9896 0.2590 0.2834; 0.9769 0.2565 0.7691; 0.0248 0.5037 0.0130; 0.0323 0.4903 0.5150; 0.9886 0.7513 0.2594; 0.9711 0.7469 0.7578; 0.2255 0.9985 0.2686; 0.2223 0.0067 0.7611; 0.2682 0.2442 0.0018; 0.2777 0.2501 0.5204; 0.2315 0.5062 0.7683; 0.2702 0.7613 0.0230; 0.2671 0.7597 0.5180; 0.5300 0.0002 0.0082; 0.5049 0.9869 0.5311; 0.4852 0.2577 0.7716; 0.5316 0.5118 0.0110; 0.4892 0.7570 0.2520; 0.7271 0.9898 0.2791; 0.7440 0.9985 0.7743; 0.7632 0.2726 0.0317; 0.7676 0.2430 0.5257; 0.7375 0.4954 0.7540; 0.7810 0.7571 0.0133; 0.7798 0.7411 0.5068", "V": "0.2171 0.4948 0.2556; 0.4687 0.7512 0.7727; 0.7154 0.4984 0.2680", "O": "0.1729 0.1368 0.1327; 0.0699 0.0984 0.3567; 0.1577 0.1129 0.6028; 0.1002 0.1450 0.8623; 0.0719 0.4026 0.1743; 0.1600 0.3711 0.3968; 0.0964 0.3763 0.6667; 0.1693 0.3974 0.9225; 0.1791 0.6090 0.1187; 0.0677 0.6051 0.3560; 0.1759 0.6088 0.6041; 0.0786 0.6200 0.8555; 0.1096 0.8627 0.1649; 0.1563 0.8749 0.4148; 0.0845 0.8766 0.6637; 0.1742 0.8895 0.9111; 0.4117 0.1343 0.0836; 0.3295 0.1006 0.3919; 0.4281 0.1493 0.6150; 0.3331 0.1431 0.8467; 0.3087 0.3914 0.1670; 0.3951 0.3534 0.4144; 0.3455 0.3821 0.6667; 0.4163 0.3774 0.9203; 0.4264 0.6534 0.0936; 0.3038 0.6075 0.3484; 0.4084 0.6678 0.6366; 0.3214 0.6549 0.8581; 0.3471 0.8802 0.1661; 0.4188 0.8329 0.4186; 0.3326 0.9038 0.6402; 0.4222 0.8676 0.9042; 0.6694 0.1190 0.1175; 0.5819 0.0779 0.3752; 0.6725 0.0858 0.6068; 0.5872 0.1158 0.8555; 0.6044 0.3892 0.1448; 0.6816 0.3820 0.3952; 0.6116 0.3547 0.6605; 0.6636 0.3971 0.9068; 0.6758 0.6218 0.0915; 0.5721 0.5896 0.3114; 0.6818 0.6096 0.6030; 0.5637 0.6318 0.8369; 0.5944 0.8849 0.1600; 0.6575 0.8464 0.4063; 0.5637 0.8631 0.6871; 0.6714 0.8896 0.9203; 0.9098 0.1913 0.1225; 0.8260 0.1355 0.3670; 0.9122 0.1316 0.6219; 0.8311 0.1479 0.8721; 0.8225 0.4178 0.1701; 0.9184 0.3590 0.4315; 0.8469 0.3717 0.6622; 0.9120 0.3821 0.9140; 0.9355 0.6598 0.0936; 0.8109 0.6205 0.3377; 0.9259 0.6321 0.6000; 0.8245 0.6410 0.8530; 0.8459 0.8834 0.1600; 0.9107 0.8636 0.4054; 0.8318 0.8681 0.6487; 0.8984 0.8798 0.8829"}}, "notes_on_the_results": {"doubts": ["The cell that is listed as the polar phase is strongly distorted, and lies 25% of the way to the tetragonal phase. The other energies count from it.", "In r²SCAN, the polar phase relaxed to a structure nearer to the Pbcn phase. It ended 0.37 Å rms from the pure Pbcn phase, with 5 atoms over 0.7 Å from its sites, and 49% of the way to the polar phase.", "In r²SCAN+rVV10 the band by the tetragonal structure doubles back, so its top (58.1 meV per formula unit) isn't counted as this route's barrier, and nor are the other methods'.", "On the route with the layers changing roles none of HSE06's inner points lies above the end, so it's given no barrier.", "In LDA the band with the layers changing roles settled on another way than in r²SCAN+rVV10, so its top (49.2 meV per formula unit) isn't counted as this route's barrier.", "In PET-MAD the free path passes through a structure 29 meV per formula unit below both polar states. The barrier that is given counts from the start, and the climb out of that structure is larger."]}, "run_times": ["tighter r²SCAN+rVV10 relaxations of the phases in our DFT code, 10 runs (96 atoms): 72 to 121 s each on 8 vCPUs (AMD EPYC 9755).", "one route's r²SCAN+rVV10 relaxations and elastic bands in our DFT code, with starts and steps from PET-MAD, 4 runs (96 atoms): 1,640 to 3,680 s each on 8 vCPUs (AMD EPYC 9755).", "a search for paths with PET-MAD, and its r²SCAN+rVV10 saddles in our DFT code, 2 runs (96 atoms): 1,576 to 2,892 s each on 16 vCPUs (AMD EPYC 9755, Intel Xeon 6975P-C).", "r²SCAN+rVV10 single points in our DFT code, with a search for lower electronic states and Bader charges (96 atoms): 2,932 s on 8 vCPUs (AMD EPYC 9755).", "the phases, bands and saddle relaxed again in r²SCAN, in our DFT code, with steps from PET-MAD (96 atoms): 554 s on 8 vCPUs (AMD EPYC 9755).", "tighter r²SCAN relaxations of the phases in our DFT code (96 atoms): 237 s on 8 vCPUs (AMD EPYC 9755).", "r²SCAN single points in our DFT code, with a search for lower electronic states (96 atoms): 362 s on 8 vCPUs (AMD EPYC 9755).", "the phases, bands and saddle relaxed again in PBEsol, in our DFT code, with steps from PET-MAD (96 atoms): 4,053 s on 8 vCPUs (AMD EPYC 9755).", "tighter PBEsol relaxations of the phases in our DFT code (96 atoms): 249 s on 8 vCPUs (AMD EPYC 9755).", "PBEsol single points in our DFT code, with a search for lower electronic states (96 atoms): 261 s on 8 vCPUs (AMD EPYC 9755).", "the phases, bands and saddle relaxed again in LDA, in our DFT code, with steps from PET-MAD (96 atoms): 6,610 s on 8 vCPUs (AMD EPYC 9755).", "tighter LDA relaxations of the phases in our DFT code (96 atoms): 299 s on 8 vCPUs (AMD EPYC 9755).", "LDA single points in our DFT code, with a search for lower electronic states (96 atoms): 263 s on 8 vCPUs (AMD EPYC 9755).", "HSE06 single points in our DFT code, with a search for lower electronic states, 3 runs (96 atoms): 15 to 101 s each on one H100.", "r²SCAN+rVV10 single points in our DFT code, with a search for lower electronic states and Berry phases (96 atoms): 4,663 s on 8 vCPUs (AMD EPYC 9755).", "PBEsol single points in our DFT code, with a search for lower electronic states and Berry phases (96 atoms): 1,470 s on 8 vCPUs (AMD EPYC 9755).", "LDA single points in our DFT code, with a search for lower electronic states and Berry phases (96 atoms): 1,020 s on 8 vCPUs (AMD EPYC 9755)."]}